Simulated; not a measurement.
{"formula": "GaSe", "space_group": "R3m", "property": "point defect", "of": {"defect": "S on Se's site", "site": ["Se", "3a", 0, 0, 0.2853]}, "method": {"name": "HSE06 supercell at one k-point, with the atoms relaxed from where r²SCAN+rVV10 left them after a search in PBEsol, and corrected for its size, with r²SCAN+rVV10's changes of energy in a larger supercell of 128 atoms", "program": "VASP 6.6.1, with our DFT code for the band gap and the permittivities, and pydefect 0.10.1 for the correction", "known_error": "This sort of defect wasn't checked systematically, but donors' levels deeper than 0.1 eV were 0.3 eV from measured ones on average, and anion vacancies' 0.5 eV; those tests had no larger supercell and no relaxation in the hybrid."}, "notes": ["An electron that might trap itself beside it wasn't sought. Only the nearest neighbours are listed, so longer bonds may be left out. An element's sites are numbered in the order in which the structure lists them.", "The remaining notes are on the crystal's structure and ground state.", "The gap in r²SCAN+rVV10 is typically 20 to 30% too narrow, by our tests."], "values": {"host_band_gap_eV": 1.83, "stable_charges": [0], "transition_levels": []}, "structure": {"cell": {"a": 3.755, "c": 24.09}, "sites": [["Ga", "3a", 0, 0, 0], ["Ga", "3a", 0, 0, 0.1009], ["Se", "3a", 0, 0, 0.2853], ["Se", "3a", 0, 0, 0.4823]], "relaxed_in": "r²SCAN+rVV10", "starting_structure": "a calculated one from the Materials Project"}, "ground_state": {"method": "r²SCAN+rVV10", "program": "our DFT code", "energy_above_hull_meV_per_atom": 0, "magnetic_order": "none"}, "notes_on_the_results": {"notes": ["Charges from +2 to −2 were calculated, in a supercell of 48 atoms whose images lie 11.2 Å apart. There, at one mean-value k-point, away from Γ, VASP relaxed 30 defect structures with PBEsol, and then, with r²SCAN+rVV10, the best at each charge that the defect held. A relaxation stops, often at its first step in the second functional, once it is predicted to gain under 4 meV more in the first or 8 meV in the second, and that gain is counted. One that runs out of steps may have up to 50 meV left. The size correction (after Kumagai and Oba) uses a static permittivity of 6.1 to 10.4 by axis. Each of two sites of Se had its own search through the charges. The numbers here are for the site Se1, on which the defect costs least in r²SCAN+rVV10, to within 0.1 eV, in mid-gap.", "VASP then relaxed the perfect cell and two of the defect's structures in HSE06, on the same lattice but without dispersion forces. The perfect cell's atoms moved by up to 0.02 Å, which gained 0.01 eV, and the defect's structures were given the same moves beforehand. The valence-band top is the perfect cell's highest level, moved by r²SCAN's step from its k-point to the true top. The gap of 1.83 eV is HSE06's by our DFT code on r²SCAN's structure, less the 0.01 eV by which relaxing narrowed it at the cell's k-point.", "With r²SCAN+rVV10, VASP also relaxed the states that are stable or nearly so in a larger supercell, of 128 atoms whose images lie 15.0 Å apart, and corrected them likewise. That changed their energies by 0.00 eV at 0. HSE06 wasn't run in that cell, and its energies at those charges are given the same changes.", "The defect is neutral at every Fermi level, with no level found in the gap. No positive state was found to be stable in the gap. No negative state was found to be stable in the gap (though the crossing (0/−2) lies only 0.29 eV inside the conduction band).", "Counting from the valence-band top, the study from r²SCAN+rVV10's energies, in HSE06's gap of 1.84 eV on r²SCAN's structure, has no level in the gap.", "At a charge of 0, it has 3 Ga at 2.35 Å, where Se had 3 Ga at 2.45 Å.", "At a charge of −2 it can rearrange, but the best such structure that was found misses being stable by 0.58 eV where it comes nearest: it has 2 Ga at 2.24 Å, where Se had 3 Ga at 2.45 Å, and one Ga atom has moved 1.4 Å away from the defect's site.", "The defect's own relaxation in HSE06 gained 0.00 eV at 0 and 0.01 eV at −2.", "The levels on the other site are only for information, and are from r²SCAN+rVV10's energies in the first supercell, counted from HSE06's valence-band top. On Se2 it costs as much in mid-gap, and has no level in the gap."]}, "run_times": {"this_property": ["Our DFT code, r²SCAN single point, 2 runs (4 atoms): 5 s (100 k-points) and 12 s (400 k-points) on 4 vCPUs.", "Our DFT code, r²SCAN single point with band energies, 4 runs (4 atoms): from 7 s (100 k-points, bands at 25 k-points) to 11 s (100 k-points, bands at 80 k-points) on 4 vCPUs, summing to 36 s.", "Our DFT code, HSE06 single point with band energies (4 atoms, 196 k-points, bands at 2 k-points): 23 s on 16 vCPUs (AMD EPYC).", "Our DFT code, r²SCAN DFPT Γ-point phonons, permittivity and Born charges with their ground state (4 atoms, 256 k-points, 864-point k-mesh for the density and further k-points of its own for the field's response): 31 s on 16 vCPUs (AMD EPYC).", "pydefect, finite-size charge corrections, 29 runs: 2 to 4 s each on 4 vCPUs, summing to 77 s.", "Its runs, timed or not, include those on the perfect crystal, and the semilocal search for the defect's structures."]}}